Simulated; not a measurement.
{"formula": "LiNpO2(PO4)", "space_group": "P-1", "property": "relaxed structure and formation energy", "method": {"name": "r²SCAN+U (U = 1 eV on Np)", "program": "dft", "known_error": "On 18 oxides and halides of Np and Pu in our tests, each left out of the fit of its elements' energies, it missed measured formation enthalpies by 0.04 eV per atom on average, but, partly against estimated enthalpies, it put some halides 0.05 to 0.27 too low."}, "notes": ["DFT took every step of the relaxation. No distortion of lower symmetry was looked for, except any that an order of spins or orbitals brings, so the crystal may be unstable against one.", "The values with spin–orbit coupling rest on a further run, with no atom moved and the spins started along c. All the others leave it out.", "The hull is built from a list of measured and predicted phases of these elements, in the same method. Most of those were relaxed by a learned potential and then loosely by DFT, which in a few left the potential's cell as it was.", "The energies of the metals with a U, and of O₂, F₂ and Cl₂, each have a shift that is fitted to measured formation enthalpies.", "A label such as Np1 counts that element's sites, in the structure's order.", "The formation energy is relative to bcc Li, Np's fitted energy, black P (measured enthalpies usually start from red P or else from white P, which lies higher) and O₂'s fitted energy.", "Our list of phases has no other structure of this formula, so none was compared.", "The moments on neptunium are the spins alone, without the orbital moment, which opposes the spin and is usually as large or larger. The real moments on neptunium, and their order, may be quite different, or they may vanish.", "Neptunium has no stable isotope, so this crystal is radioactive.", "The formation energy isn't corrected for spin–orbit coupling.", "In our tests on NpO₂ and PuO₂, the gap in r²SCAN+U was 0.9 to 1.4 eV too narrow (against the measured gaps in McCleskey et al., J. Appl. Phys. 113, 013515, 2013).", "With spin–orbit coupling a gap in r²SCAN+U is usually too narrow, so it needn't be nearer the real one than the gap without.", "r²SCAN+U can choose the wrong magnetic order, or give one to a crystal that really has none."], "caution": "Some of these results are doubtful; see the notes after them.", "structure": {"cell": {"a": 4.949, "b": 5.157, "c": 9.819, "alpha": 89.79, "beta": 82.27, "gamma": 75.42}, "sites": [["Li", "2i", 0.0624, 0.5513, 0.2257], ["Np", "1a", 0, 0, 0], ["Np", "1h", 0.5, 0.5, 0.5], ["P", "2i", 0.4223, 0.9806, 0.2578], ["O", "2i", 0.171, 0.5228, 0.6011], ["O", "2i", 0.2176, 0.1489, 0.1656], ["O", "2i", 0.2189, 0.6756, 0.0131], ["O", "2i", 0.2844, 0.1334, 0.8267], ["O", "2i", 0.306, 0.7476, 0.3185], ["O", "2i", 0.4482, 0.1619, 0.3751]], "relaxed_in": "r²SCAN+U (U = 1 eV on Np)", "before_relaxation": {"source": "a guess, made by putting other elements into another crystal's structure, and relaxing or resizing it with learned potentials", "space_group": "P-1", "cell": {"a": 4.964, "b": 5.199, "c": 9.662, "alpha": 89.49, "beta": 82.36, "gamma": 76.16}, "sites": [["Li", "2i", 0.0722, 0.5513, 0.2232], ["Np", "1a", 0, 0, 0], ["Np", "1h", 0.5, 0.5, 0.5], ["P", "2i", 0.4185, 0.9874, 0.2592], ["O", "2i", 0.1714, 0.525, 0.6071], ["O", "2i", 0.2155, 0.1512, 0.1647], ["O", "2i", 0.2172, 0.6774, 0.0193], ["O", "2i", 0.2897, 0.1194, 0.8251], ["O", "2i", 0.3052, 0.7533, 0.3202], ["O", "2i", 0.4377, 0.1698, 0.3778]]}}, "values": {"formation_energy_eV_per_atom": -2.749, "energy_above_hull_meV_per_atom": 0, "band_gap_eV": 2.16, "gap_is_direct": true, "least_direct_gap_eV": 2.16, "density_g_per_cm3": 5.13, "volume_Å3_per_atom": 13.34, "magnetic_order": "ferromagnetic", "kind_of_order_is_decided_in_this_method": false, "net_moment_μB_per_formula_unit": 1.0, "band_gap_with_spin_orbit_eV": 1.88, "dimensions_of_bonding": 3, "is_polar": false, "nearest_neighbours_Å": {"P–O": 1.52, "Np–O": 1.76, "Li–O": 2.01}, "neighbours": {"Li": "5 O at 2.01 to 2.27 Å", "Np1 and Np2": "6 O (2 at 1.76 to 1.77 and 4 at 2.22 to 2.36 Å, the nearest two 180° apart) [NpO₆ octahedron, uneven bonds, angles 82 to 98°]", "P": "4 O (1 at 1.52, 1 at 1.54 and 2 at 1.55 Å)", "O1": "1 Np at 1.77 Å and 1 Li at 2.01 Å", "O2, O4 and O5": "1 P at 1.54 to 1.55 Å, 1 Li at 2.05 to 2.16 Å and 1 Np at 2.28 to 2.36 Å", "O3": "1 Np at 1.76 Å and 1 Li at 2.27 Å", "O6": "1 P at 1.52 Å and 1 Np at 2.22 Å"}, "shortest_distances_of_other_pairs_Å": {"Li–Np": 3.19}, "lowest_mixture_of_other_formulas": [{"formula": "NpO(PO4)", "space_group": "P-1", "share_of_atoms": 0.518, "formation_energy_eV_per_atom": -2.913, "structure_is_by_analogy": true}, {"formula": "Li3PO4", "space_group": "Pmn2_1", "share_of_atoms": 0.296, "formation_energy_eV_per_atom": -2.662, "structure_is_from": "the Materials Project"}, {"formula": "NpO3", "space_group": "I4/mcm", "share_of_atoms": 0.148, "formation_energy_eV_per_atom": -2.846, "structure_is_by_analogy": true}, {"formula": "O2", "share_of_atoms": 0.037}], "energy_above_that_mixture_meV_per_atom": -29}, "notes_on_the_results": {"notes": ["Another state ties with parallel spins, which are shown by convention.", "The lowest orders that were compared lie within 1 meV per magnetic atom of each other, so in this method the crystal would order only below about 10 K, if at all, unless other pairs of spins couple more strongly.", "Through its 5 O, Li shares an edge with 1 Np, and corners with 3 Np and 3 P. Through its 6 O, Np1 shares edges with 2 Li, and corners with 2 Li and 4 P. Through its 6 O, Np2 shares corners with 4 Li and 4 P. Through its 4 O, P shares corners with 3 Li and 4 Np.", "The relaxed crystal is itself among the listed phases, one built by analogy with a form of LiUAsO₆.", "The magnetic order is undecided, since the lowest states are too close to rank with confidence.", "The gap depends on the order: in r²SCAN+U and on the same k-points, another state, with opposed spins and no net moment, has a gap that is 0.09 eV wider.", "Occupations of the f shells' natural orbitals, out of 1 for each spin, with U = 1 eV on Np: Np1, majority 1.00, 0.64, 0.28, 0.27, 0.12, 0.11, 0.03 and minority 0.60, 0.25, 0.24, 0.10, 0.09, 0.03, 0.00; Np2, majority 1.00, 0.63, 0.28 × 2, 0.13, 0.08, 0.05 and minority 0.59, 0.25, 0.24, 0.10, 0.07, 0.05, 0.00. These 5f orbitals are found without spin–orbit coupling, which would mix them, so the real states are combinations of them.", "The electrons with a U may settle in several states, and this is the lowest that a search found in this cell.", "The band gap is direct, at the zone-boundary point k = (0, 0.5, −0.5). Both edges of the gap belong to the majority spin. The conduction bands are as low at the zone-boundary point k = (0.5, 0, 0.5), to within 0.01 eV. Here k is in the reciprocal axes of the conventional cell."]}, "run_times": {"relaxation_and_ground_state": ["The learned potential PET-OMat, first guess at the structure, which DFT may not use (18 atoms): 16 s on 4 vCPUs (AMD EPYC).", "r²SCAN+U single point, 41 runs (spin-polarised): from 8 s (18 atoms, 32 k-points, light settings) to 3.9 min (36 atoms, 84 k-points) on 16 vCPUs, summing to 30 min.", "r²SCAN+U single point, 12 runs (18 atoms, light settings): from 34 s (24 k-points, spin-polarised) to 57 s (24 k-points) on 4 vCPUs (Intel Xeon), summing to 9.0 min.", "r²SCAN+U search for the lowest filling of the orbitals, 4 runs (18 atoms, 12 k-points, spin-polarised, light settings): 33 to 66 s each on 4 vCPUs (Intel Xeon), summing to 3.3 min.", "r²SCAN+U relaxation, 3 runs (18 atoms, spin-polarised): from 59 s (40 k-points, 7 steps) to 2.4 min (40 k-points, 17 steps) on 16 vCPUs, summing to 4.7 min.", "r²SCAN+U single point with band energies, 3 runs (18 atoms, spin-polarised): from 19 s (24 k-points, bands at 15 k-points) to 42 s (168 k-points, bands at 144 k-points) on 16 vCPUs, summing to 89 s.", "r²SCAN+U+SOC single point with band energies, 2 runs (18 atoms, 24 k-points): 1.9 min (bands at 15 k-points) and 11 min (with a search for the band edges over many further k-points) on 16 vCPUs (Intel Xeon).", "Together these used 14 vCPU-hours."]}}